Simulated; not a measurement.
{"formula": "EuAu3(CN)6·3H2O", "space_group": "P6_3/mcm", "property": "a calculation that gave no result", "of": {"calculation": "the phonons' Boltzmann equation", "settings": {"functional": "r2SCAN", "temperature": 300, "grain": 100}}, "method": {"name": "the phonons' Boltzmann equation, for the crystal as relaxed in r²SCAN+rVV10", "program": "dft"}, "notes": ["The remaining notes are on the crystal's structure and ground state.", "r²SCAN can make the volume of a compound of divalent Eu 5% too small. It also binds trivalent Eu too weakly, by about 0.6 eV for each Eu atom beyond its usual error, in our test against measurement."], "caution": "The crystal's structure or ground state is in some doubt; see the notes after the results.", "structure": {"cell": {"a": 6.277, "c": 19.092}, "sites": [["Eu", "2a", 0, 0, 0.25], ["Au", "6f", 0.5, 0, 0], ["C", "12k", 0.361, 0, 0.0932], ["O", "6g", 0.6173, 0, 0.25], ["N", "12k", 0.2767, 0, 0.1473], ["H", "12k", 0.4755, 0, 0.7093]], "relaxed_in": "r²SCAN+rVV10", "starting_structure": "a measured one from the Crystallography Open Database"}, "ground_state": {"method": "r²SCAN+rVV10", "program": "dft", "energy_above_hull_meV_per_atom": 274, "magnetic_order": "ferromagnetic", "kind_of_order_is_decided_in_this_method": false}, "notes_on_the_results": {"notes": ["The conductivity isn't settled, since the calculation of too many of the first displaced supercells failed.", "The remaining notes are on the crystal's structure and ground state.", "Its volume ends 7% smaller than in the measured structure from which it began.", "Its Eu has a moment of about 6 μB, which marks it as trivalent, or nearly so. The real trivalent ion has no moment in its ground state, since its orbital moment, which is left out here, cancels its spin. r²SCAN+rVV10 also puts its one empty majority-spin 4f level at or just above the Fermi level, which closes any real gap or makes it far too narrow.", "The magnetic order is undecided, since the lowest states are too close to rank with confidence.", "A distortion to a lower symmetry shifts atoms by up to 0.02 Å, which is averaged out in the structure that is given.", "The ground state's Fermi level lies about 0.2 eV below a gap of about 1.7 eV, with 2 holes between them for every 50 atoms. A functional without exact exchange, or a high symmetry, can spread out a carrier that the real crystal traps. r²SCAN puts europium's filled 4f states too high, which often closes a gap, and then makes its magnetic order unreliable. In that functional the crystal's electrons nearly fill whole bands, so the real one may well be a semiconductor.", "r²SCAN+rVV10 can choose the wrong magnetic order in a metal."]}, "run_times": {"this_calculation": ["Drawing of randomly displaced supercells: 9 s on 4 vCPUs (Intel Xeon).", "r²SCAN+rVV10 single point, out of memory, 2 runs (500 atoms, 2×2×2 k-mesh, spin-polarised): 9 to 10 s each on 16 vCPUs (AMD EPYC).", "r²SCAN+rVV10 single point, 2 runs (300 atoms, 2×2×2 k-mesh, spin-polarised): 8.7 to 9.5 min each on 16 vCPUs (AMD EPYC).", "Together these used 4.9 vCPU-hours."]}}